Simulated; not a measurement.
{"formula": "ThZnGe2", "space_group": "I4/mmm", "property": "electric field gradients and quadrupole couplings", "method": {"name": "r²SCAN", "program": "dft", "known_error": "In our tests on 74 crystals, 83 quadrupole couplings of various elements lay typically 10% from the measured ones, and within 25% four times in five, though small ones can be far off."}, "notes": ["The gradients are for atoms at rest. Vzz is the tensor's principal value of largest size. A coupling is the size of eQVzz/h, for the isotope's tabulated quadrupole moment Q (Stone, IAEA, INDC(NDS)-0833, 2021). A site's number counts its element's sites in the structure's order.", "Spin–orbit coupling is left out, which can move the gradients at and beside Th. In our tests it moved some heavy elements' by next to nothing, and Bi's in Bi₂Se₃ by over half.", "We haven't compared a gradient at Th with measurement, so the known error doesn't cover it."], "caution": "Some of these results are doubtful; see the notes after them.", "values": {"sites": {"Th": {"Vzz_1e21_V_per_m2": 12.9, "asymmetry": 0.0, "isotope": "229Th", "quadrupole_coupling_size_MHz": 971, "highest_NQR_line_MHz": 291}, "Zn": {"Vzz_1e21_V_per_m2": -2.04, "asymmetry": 0.0, "Vzz_axis": "along c", "isotope": "67Zn", "quadrupole_coupling_size_MHz": 6.03, "highest_NQR_line_MHz": 1.81}, "Ge1": {"Vzz_1e21_V_per_m2": -21.0, "asymmetry": 0.62, "isotope": "73Ge", "quadrupole_coupling_size_MHz": 99.4, "highest_NQR_line_MHz": 16.0}, "Ge2": {"Vzz_1e21_V_per_m2": 6.24, "asymmetry": 0.0, "isotope": "73Ge", "quadrupole_coupling_size_MHz": 29.6, "highest_NQR_line_MHz": 4.93}}}, "structure": {"cell": {"a": 4.052, "c": 20.54}, "sites": [["Th", "4e", 0, 0, 0.1129], ["Zn", "4d", 0, 0.5, 0.25], ["Ge", "4c", 0, 0.5, 0], ["Ge", "4e", 0, 0, 0.3294]], "relaxed_in": "r²SCAN", "starting_structure": "a calculated one from the Alexandria database"}, "ground_state": {"method": "r²SCAN", "program": "dft", "energy_above_hull_meV_per_atom": 0, "magnetic_order": "none"}, "notes_on_the_results": {"notes": ["At Th, Ge1 and Ge2, a coarser mesh of k-points may change the gradient by up to a quarter, or by 0.04 × 10²¹ V/m² where it is small."]}, "run_times": {"this_property": ["r²SCAN single point with electric field gradients (8 atoms, 2,304 k-points): 16 s on 16 vCPUs (Intel Xeon).", "r²SCAN single point with electric field gradients (8 atoms, 1,152 k-points): 40 s on 4 vCPUs (Intel Xeon).", "Together these used 6.9 vCPU-minutes."]}}